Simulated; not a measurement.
{"formula": "VNi12Al3", "space_group": "P4/mmm", "property": "magnetocrystalline anisotropy and orbital moments", "method": {"name": "r²SCAN with spin–orbit coupling, in the projected form, by second variation, summed by tetrahedra, without the spins' canting", "program": "dft", "known_error": "On 20 ferromagnetic metals in our tests, given their measured structures and orders, it had the measured easy direction for 16 and the anisotropy constant within a factor of two for 10, but another order can reverse its sign. r²SCAN has no unique form for spins that can tilt. On 60 random magnets with small cells, in the DFT code but with smearing, older PAW data and coarser k-meshes, the spin–orbit part in its multicollinear form, which we trust less, differed from the projected form's by a median of 21%, and had the other sign for 6."}, "notes": ["These values belong to the calculated collinear order, which may well not be the real one, and another order would have others.", "The anisotropy is for 0 K, and includes the dipolar energy. We haven't tested the orbital moments against measurements.", "An element's sites are numbered as they come in the structure."], "caution": "The crystal's structure or ground state is in some doubt; see the notes after the results.", "values": {"anisotropy_constant_MJ_per_m3": 0.14, "anisotropy_energy_meV_per_magnetic_atom": 0.03, "easy_axis": "c", "direction_is_clear_of_the_k_point_error": true, "spin_magnetisation_T": 0.12, "orbital_moments_μB": {"spins along c": {"Ni2": 0.02, "Ni3": 0.01, "Ni4": 0.004, "Ni5": 0.02}, "spins along a": {"Ni2": 0.025, "Ni3": 0.013, "Ni4": 0.003, "Ni5": 0.018}}}, "structure": {"cell": {"a": 3.524, "c": 14.059}, "sites": [["V", "1a", 0, 0, 0], ["Ni", "1c", 0.5, 0.5, 0], ["Ni", "1d", 0.5, 0.5, 0.5], ["Ni", "2h", 0.5, 0.5, 0.2487], ["Ni", "4i", 0, 0.5, 0.1221], ["Ni", "4i", 0, 0.5, 0.3749], ["Al", "1b", 0, 0, 0.5], ["Al", "2g", 0, 0, 0.251]], "relaxed_in": "r²SCAN", "starting_structure": "a calculated one from the Alexandria database"}, "ground_state": {"method": "r²SCAN", "program": "dft", "energy_above_hull_meV_per_atom": 1, "magnetic_order": "ferromagnetic", "kind_of_order_is_decided_in_this_method": false}, "notes_on_the_results": {"notes": ["Spin–orbit coupling is added to the collinear state by second variation. In r²SCAN the spin moments within atomic spheres are V −0.13, Ni2 0.41, Ni3 0.19, Ni4 0.07, Ni5 0.33, Al1 −0.03 μB.", "The easy axis is c. Spins at right angles to it, along a, cost 0.0302 meV per magnetic atom more, so K = 0.139 MJ/m³, to within about 0.031 from the k-points and how they are summed.", "In meV per magnetic atom, the energy along a less that along c is made of +0.0173 from spin–orbit coupling in second variation with smearing, +0.0137 from removing the smearing and −0.0008 from the dipolar fields between the atoms (without a sample's shape). Half the change in each element's spin–orbit energy is V +0.0002, Ni +0.0172, Al −0.0001. That splits what two elements cause together equally between them, and would add up to the first part if second order were exact. The shares leave out what removing the smearing adds, so they are at best a rough guide to which element causes the anisotropy.", "Orbital moments are means over a site's atoms, projected on orthogonalised (Löwdin) atomic orbitals, in second variation, and positive where parallel to the atom's spin.", "The anisotropy field 2|K|/M would be 2.84 T and the hardness 3.40, but no field, magnetic hardness or energy product is given as a value where μ₀M is under 0.2 T.", "The dipolar part is summed over the spin density of the run without spin–orbit coupling. It leaves out each atom's field on itself, taking an atom to be all the points that lie nearest to it.", "In its projected form, r²SCAN sees the spin density only along the direction that is being tested, so a tilt of the spins away from that direction has no exchange field. Symmetry lets the spins cant when they lie along some of these directions. The projected form leaves out the energy of that canting, which can exceed the whole anisotropy, and reverse its sign.", "The finest k-mesh has 2,904 points. The directions' energies are summed on it by tetrahedra, which have no smearing but converge more slowly with the k-mesh. The density, the spin and orbital moments and the elements' shares have a Gaussian smearing of 0.1 eV. The PAW data and the cutoff, of 528 eV, are the defaults of the DFT code.", "The remaining notes are on the crystal's structure and ground state.", "The magnetic order is undecided, since the lowest states are too close to rank with confidence. DFT often gives a metal weak moments that the real one lacks, so this one's may not be real."]}, "run_times": {"this_property": ["r²SCAN single point (16 atoms, 363 k-points, spin-polarised): 16 s on 8 vCPUs (Intel Xeon).", "NumPy and SciPy, dipolar sum over the spin density: 4 s on 8 vCPUs (Intel Xeon).", "r²SCAN single point with force-theorem magnetic anisotropy, continued from the converged state (16 atoms, 363 k-points, 2,904-point k-mesh for the non-self-consistent bands, spin-polarised): 2.8 min on 8 vCPUs (Intel Xeon).", "Together these used 25 vCPU-minutes."]}}